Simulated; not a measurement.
{"formula": "Sn(IO3)4", "space_group": "P-1", "property": "point defect", "of": {"defect": "Ga on Sn's site"}, "method": {"name": "r²SCAN+rVV10 supercell at one k-point, searched from several starting structures in PBEsol, corrected for its size, and set against HSE06's band edges", "program": "VASP 6.6.1, with our DFT code for the band edges and the permittivity, and pydefect 0.10.1 for the correction", "known_error": "Twenty-four acceptors' levels were 0.26 eV from measured ones on average, and mostly too deep, and localised holes were up to 0.8 eV too deep; formation energies were 0.5 eV off for Schottky and Frenkel pairs, nearly all in halides, and a like calculation of neutral oxygen vacancies was 0.8 eV off."}, "notes": ["Charges from +3 to −1 were calculated, in a supercell of 68 atoms whose images lie 10.3 Å apart. There, at one mean-value k-point, away from Γ, VASP relaxed 15 defect structures with PBEsol, and then, with r²SCAN+rVV10, the best at each charge that the defect held. A relaxation stops, often at its first step in the second functional, once it is predicted to gain under 4 meV more in the first or 8 meV in the second, and that gain is counted. One that runs out of steps may have up to 50 meV left. The size correction (after Kumagai and Oba) uses a static permittivity of 8.3 to 13.5 by axis.", "The remaining notes are on the crystal's structure and ground state.", "The gap in r²SCAN+rVV10 is typically 20 to 30% too narrow, by our tests."], "caution": "Some of these results are doubtful; see the notes after them.", "structure": {"cell": {"a": 5.054, "b": 6.196, "c": 8.338, "alpha": 88.43, "beta": 88.81, "gamma": 89.26}, "sites": [["Sn", "1a", 0, 0, 0], ["I", "2i", 0.0142, 0.2946, 0.6544], ["I", "2i", 0.4969, 0.2293, 0.2598], ["O", "2i", 0.1435, 0.2515, 0.8605], ["O", "2i", 0.1585, 0.563, 0.6209], ["O", "2i", 0.2143, 0.0563, 0.2], ["O", "2i", 0.2672, 0.1377, 0.5533], ["O", "2i", 0.3057, 0.7996, 0.9261], ["O", "2i", 0.3479, 0.4818, 0.2094]], "relaxed_in": "r²SCAN+rVV10", "starting_structure": "a measured one from the Crystallography Open Database"}, "values": {"host_band_gap_eV": 4.21, "stable_charges": null, "transition_levels": [{"charges": "+2/+1", "above_valence_band_eV": null, "below_conduction_band_eV": null}, {"charges": "+1/0", "above_valence_band_eV": null, "below_conduction_band_eV": null}, {"charges": "0/-1", "above_valence_band_eV": 0.79, "below_conduction_band_eV": 3.42, "kind": "hole localised at the defect"}], "formation_energy_with_fermi_level_at_valence_band_top_eV": {"+2": 0.86, "+1": null, "0": 1.46, "-1": 2.25}, "formation_energy_with_fermi_level_in_mid_gap_eV": 0.15, "growth_for_these_energies": {"chemical_potentials_from_elements_at_0_K_eV": {"Ga": -5.91, "Sn": -5.86}, "in_equilibrium_with": ["solid I₂O₅ from the Materials Project", "solid SnO₂ from the Materials Project", "solid Ga(IO₃)₃ from the Materials Project"]}, "unpaired_electrons": {"+2": 1, "+1": 0, "0": 1, "-1": 0}, "capture_of_a_carrier": {"charge_before": 0, "captures": "electron", "zero_phonon_line_eV": 3.42, "relaxation_energy_eV": 1.31, "mean_phonon_energy_meV": 46, "huang_rhys_factor": 28.4, "classical_barrier_to_nonradiative_capture_eV": 0.85, "emission_peak_if_radiative_eV": 2.11, "emission_width_at_300_K_eV": 0.69}}, "ground_state": {"method": "r²SCAN+rVV10", "program": "our DFT code", "energy_above_hull_meV_per_atom": 4, "magnetic_order": "none"}, "notes_on_the_results": {"notes": ["Aligned by the mean electrostatic potential, HSE06's valence-band top lies 0.60 eV below r²SCAN+rVV10's, and its conduction-band bottom 0.29 eV above r²SCAN+rVV10's, whose gap is 3.32 eV with the supercell's settings. These values leave out spin–orbit coupling, which narrows the ground state's gap by 0.04 eV. Unless it is said below, a deep level stays put while those edges move, so its depth changes by that edge's shift.", "The charges' crossing (+2/−1) lies 0.47 eV above the valence-band top. At the level (0/−1) the hole is localised on a pair of O that were 2.74 Å apart. Its energy is taken from the orbital that it empties, in the distorted cell with that orbital filled, since r²SCAN would spread it out, and moves with the valence-band top from r²SCAN to HSE06.", "At a charge of −1, it has 6 O at 1.97 to 2.00 Å, where Sn had 6 O at 2.05 Å. At a charge of +2, with one unpaired electron and 91% of the atoms' spin on two O, it has 6 O at 1.87 to 2.19 Å, where Sn had 6 O at 2.05 Å, and lies 0.4 Å off the site, and 2 O atoms have moved 0.6 to 0.7 Å off their sites, and two O have formed a bond of 1.38 Å. At a charge of 0 the defect has the localised hole. It is shared by two O, which close from 2.74 to 2.40 Å and hold 49% and 41% of its orbital. Another bond of 2.56 Å, between one I and one O, shortens by 0.22 Å.", "By these energies the crystal can't form from I₂ and O₂ at 1000 K and 1 bar (−1.06 eV for I and −1.10 eV for O), so, of the growths that its competing phases allow, the one that needs the least of those gases is taken, whether or not it is the best. These energies put the crystal 4 meV per atom above its competing phases of other formulas, which is within the functional's error, so it is taken as level with them, which narrows the chemical potentials' range or fixes them.", "At a charge of 0 the defect can capture an electron from the conduction-band bottom, which frees 3.42 eV. The atoms then move, by 4.2 amu^½ Å in mass-weighted distance, and give 1.31 eV to phonons, so the emission peaks at 2.11 eV. Of that relaxation, 0.29 eV is the correction for the cell's size, mostly for the ions' polarisation beyond it. The motion and its forces are only those within the cell. By the forces that set off that motion, the phonons' mean energy is 46 meV, and so the Huang–Rhys factor is 28. That makes the band 0.58 eV wide at half its height in the cold, and 0.69 eV at 300 K. The two states' parabolas cross 0.85 eV up, which is the classical barrier to capture without light. Any error in HSE06's gap passes into these energies. Stiff modes rule the phonons' mean energy, so the Huang–Rhys factor is a lower bound. The electron is taken from its band's edge, though by this method it first traps itself in this crystal, by 0.72 eV, which would lower the zero-phonon line by as much. In our tests in GaN, this method's emission peaks were 0.15 to 0.9 eV too low.", "These further numbers aren't settled. A state at a charge of +3 isn't counted, since this method can't put a further, loosely held hole on the same footing as the trapped first one. If it is counted, then by r²SCAN+rVV10's own states, at +3, +2, +1 and −1, without the trapped one, (+3/−1) lies 0.65 eV above the valence-band top.", "The closed shell at a charge of +1 came out unstable beside a stable open one, from whose structure it wasn't started. So a lower form or spin of it may have been missed, and its energy and levels aren't settled. By this method a hole also traps itself in the perfect crystal, by 0.45 eV, so no more than the rest of its depth binds it to the defect.", "These numbers aren't settled, and are only for information. The charges that came out stable are +2, 0 and −1. With the Fermi level at the valence-band top, the formation energy came out at 1.58 eV at a charge of +1. Counted from the valence-band top, the runs put the level (+2/0) at 0.30 eV.", "With the Fermi level less than 1.95 eV below the conduction-band bottom its energy is below zero, so it would form until it had pushed the Fermi level back.", "Its structure at a charge of +1 isn't described here, and may differ by bonds that are broken or made. Only the nearest neighbours are listed, so longer bonds may be left out. HSE06 often makes so wide a gap too narrow, by a few tenths of an eV or, in the widest, by over 2 eV, so levels may lie further from one edge or both than is given, and one just inside the true gap may be missed. The edges' error also passes into the formation energies of charged states, and of those with a shallow or localised carrier."]}, "run_times": {"this_property": ["Our DFT code, r²SCAN single point (17 atoms, 36 k-points): 15 s on 4 vCPUs (AMD EPYC).", "Our DFT code, r²SCAN single point (17 atoms, 144 k-points): 12 s on 16 vCPUs (AMD EPYC).", "Our DFT code, r²SCAN single point with band energies, 3 runs (17 atoms, 36 k-points): from 8 s (bands at 30 k-points) to 17 s (bands at 131 k-points) on 16 vCPUs (AMD EPYC), summing to 35 s.", "Our DFT code, HSE06 single point with band energies (17 atoms, 24 k-points, bands at 5 k-points): 77 s on 16 vCPUs (AMD EPYC).", "Our DFT code, r²SCAN single point with band energies (17 atoms, 72 k-points, bands at 4 k-points): 8 s on 16 vCPUs (AMD EPYC).", "Our DFT code, r²SCAN DFPT Γ-point phonons, permittivity and Born charges with their ground state (17 atoms, 36 k-points, further k-points of its own for the field's response): 36 s on 16 vCPUs (AMD EPYC).", "pydefect, finite-size charge corrections, 22 runs: 2 to 3 s each on 4 vCPUs, summing to 48 s.", "Its runs, timed or not, include those on the perfect crystal, and any on an element, but not those behind its hull of competing phases."]}}